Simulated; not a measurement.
{"property": "XPS core-level shifts at a defect", "host": "diamond", "formula": "C", "space_group": "Fd-3m", "defect": "Ir on a site of C", "symbol": "Ir_C(+1)", "charge": 1, "series": ["Core-level shifts of the host's atoms around a guest on a site of C in diamond"], "method": "Every value is calculated by DFT, and not measured, in the plane-wave PAW program VASP 6.6.1. The cell has 216 sites, on a lattice from r²SCAN in our DFT code, with one mean-value k-point, a cutoff of 410 eV and the PAW files C and Ir. The start is the lowest state of this charge in an earlier search of many sites, shapes and spins, in r²SCAN and HSE06. Its relaxation is in the meta-GGA r²SCAN, as a closed shell. That state's bonds, charges and core levels are used to choose at most three atoms, within 5.5 Å of the defect. On that structure, r²SCAN, the screened hybrid HSE06 and the GGA PBEsol give each one's binding energy as the difference of two total energies (ΔSCF), without and with a whole core hole. Its electron leaves the cell, the valence electrons relax, and the atoms and the other core electrons are held. The hole has no spin, and there is no spin–orbit coupling. Such an energy holds a constant of the PAW file, so only its shift is given, from a reference in the same supercell. Our own code aligns each cell with the perfect one by its far atoms' core levels, and takes out the potential of a charged defect's images, as Kumagai and Oba's point charges (Phys. Rev. B 89, 195205) in the crystal's calculated static permittivity. The warm-ups start from neutral atoms' density, which in a charged cell draws a harmless warning from VASP's mixer (BRMIX).", "definitions": "A positive shift is to a higher binding energy. It's that between two peaks of one sample, with one Fermi level, in the limit of few defects. A defect that moves the Fermi level also moves all the peaks together, which isn't counted. A charged defect's own potential is counted, with no screening by free carriers or by a nearby defect of the other sign. The initial-state part is from the Kohn–Sham core level in the ground state, and the screening part is the rest, which is negative where the electrons screen the hole better than at the reference. The final state is the one that an SCF with a closed shell reached, and there are no satellites, widths or intensities. Few atoms lie beside a dilute defect, so a shift doesn't show that its peak could be seen. A small v is a vacancy.", "lab_check": "This method missed its lab check, whose mark was a mean miss of 25%. On 36 shifts of a host's atom with one or two known bonds changed, r²SCAN's mean miss was 0.63 eV, or 56% of the measured shifts' mean size (59% in HSE06 and 52% in PBEsol). Of the 34 that were measured at 0.3 eV or more, it gave 33 the right sign and 1 almost no shift, but it gave the smaller shift of Si–H in silicon the wrong sign. All are lines of O, C, Si, Ge or As, so no metal's line was checked, and none was measured at a lone defect in a bulk crystal. They are of the same bond at a surface, at an interface or in a film, where its strain, screening and charge differ. Our shift was too large in 13 of the 14 where our defect was charged (mostly O–H), and too small in 15 of the 22 where it was neutral. On 6 shifts between two forms of a guest, mostly in heavily doped or implanted samples, r²SCAN's mean miss was 2.55 eV (89%), with every sign right. Most of that miss is from two shifts in SiO₂ between forms of opposite charge, which it made about 2.5 times too large.", "known_error": "In our tests in r²SCAN, a cell about twice as large moved 35 shifts at 16 charged defects by a mean 0.02 eV (1.5% of their mean size) and at most 0.08, and 12 shifts at 6 neutral ones by a mean 0.04 eV (6%) and at most 0.15, at a deep defect in silicon. A cutoff of 600 eV with harder PAW files for the light elements moved 20 shifts by a mean 0.01 eV (0.7%). Like atoms' core levels in the perfect cells differ by up to 0.04 eV, and mostly by under 0.01, so a shift of under 0.1 eV means little. Searching 47 defects again, with three times the random moves, found a state that was over 0.1 eV lower at 5 of their 154 stable charges (3%), all in oxides.", "notes": ["A list of an atom's neighbours stops at twelve or fourteen, and may skip mere contacts, so more atoms can lie within its range of lengths.", "Ir's own line isn't given, as this defect is the reference for Ir's other forms in this crystal.", "With one k-point, atoms that should be alike beside a deep defect in silicon can differ in their places and shifts, and the most shifted of them is the one given. This host has shown the same error."], "lines": [{"line": "C 1s", "atom": "C3", "which": "the C whose bonds the defect changes most, or one of several such, which is on or near a site of its own, 1.8 Å from the nearest part of the defect", "neighbours_in_r²SCAN": "3 C at 1.51 Å and 1 Ir at 1.83 Å", "against": "the line of C in the perfect crystal", "shift_eV": {"r²SCAN": 0.45, "HSE06": 0.45, "PBEsol": 0.48}, "agreement_between_methods": "The three methods agree on the sign. They span 0.03 eV, or 7% of their mean size.", "parts_in_r²SCAN_eV": {"initial_state": 0.76, "screening": -0.31}, "alignment_and_images_included_in_r²SCAN_eV": 0.71, "reference_sites_in_r²SCAN": [{"neighbours": "4 C at 1.54 Å"}]}, {"line": "C 1s", "atom": "C12", "which": "of the C at and around the defect, the one with the largest initial-state shift, which is on or near a site of its own, 2.6 Å from the nearest part of the defect", "neighbours_in_r²SCAN": "4 C at 1.51 to 1.56 Å and 1 Ir at 2.59 Å", "against": "the line of C in the perfect crystal", "shift_eV": {"r²SCAN": 0.83, "HSE06": 0.86, "PBEsol": 0.83}, "agreement_between_methods": "The three methods agree on the sign. They span 0.03 eV, or 4% of their mean size.", "parts_in_r²SCAN_eV": {"initial_state": 0.91, "screening": -0.08}, "alignment_and_images_included_in_r²SCAN_eV": 0.7, "reference_sites_in_r²SCAN": [{"neighbours": "4 C at 1.54 Å"}]}], "structure_in_r²SCAN": {"shape": "One Ir lies on a 4-fold site of C, with 12 C at 1.83 to 2.59 Å.", "largest_force_eV_per_Å": 0.03, "nearest_and_most_shifted_atoms": {"columns": "atom, x, y and z (Å from the defect's middle), and initial-state shift (eV; C 1s) from its own site in the perfect crystal, or for one of the defect's own atoms from its reference", "rows": ["Ir1 0.000 0.000 0.000 –", "C2 -1.056 1.056 -1.061 +0.76", "C3 1.061 1.056 1.057 +0.76", "C4 -1.056 -1.061 1.057 +0.76", "C5 1.059 -1.059 -1.058 +0.73", "C6 0.016 1.827 1.827 +0.91", "C7 -1.827 1.827 -0.016 +0.90", "C8 -1.827 -0.016 1.827 +0.90", "C9 -0.011 1.826 -1.830 +0.91", "C10 1.830 1.826 0.012 +0.91", "C11 -1.826 0.011 -1.830 +0.91", "C12 1.831 0.011 1.826 +0.91", "C13 -1.826 -1.831 0.012 +0.91", "C14 -0.011 -1.831 1.826 +0.91", "C15 1.831 -0.017 -1.830 +0.89", "C16 0.017 -1.831 -1.830 +0.89"]}, "primitive_cell_Å": ["0.0000 1.7799 -1.7799", "-1.7799 -1.7799 0.0000", "0.0000 1.7799 1.7799"], "supercell_matrix": [[-3, 0, 3], [-3, 0, -3], [-3, -6, -3]], "nearest_image_Å": 10.7}, "run_times": ["r²SCAN relaxation in VASP, with core levels and a triplet's single point (216 atoms): 231 s on 16 vCPUs (AMD EPYC).", "r²SCAN relaxation of the perfect cell in VASP, with core levels and Bader charges (216 atoms): 156 s on 16 vCPUs (AMD EPYC).", "r²SCAN single point in VASP, and its Bader charges in critic2 (216 atoms): 141 s on 16 vCPUs (AMD EPYC).", "r²SCAN single points without a core hole and with each, in VASP, from a semilocal warm-up, 2 runs (216 atoms): 201 to 333 s each on 16 vCPUs (AMD EPYC).", "HSE06 single point without a core hole, in VASP, from a semilocal warm-up, 2 runs (216 atoms): 385 to 392 s each on 16 vCPUs (AMD EPYC).", "HSE06 single point with a core hole, in VASP, from a semilocal warm-up, 3 runs (216 atoms): 319 to 403 s each on 16 vCPUs (AMD EPYC, Intel Xeon).", "PBEsol single points without a core hole and with each, in VASP, from a semilocal warm-up, 2 runs (216 atoms): 131 to 156 s each on 16 vCPUs (AMD EPYC).", "PBEsol single point without a core hole, in VASP, from a semilocal warm-up (216 atoms): 80 s on 16 vCPUs (AMD EPYC)."]}